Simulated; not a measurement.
{"series": "decomposition of an adsorbed fragment, as the crystal changes (reaction: GeH₃* → GeH₂* + H*; face: (001)-2×1; cover of the other sites: none; site: the two atoms of one dimer; other atom's group: H)", "what_changes": "the crystal", "about": "These values are gathered from the members' own records, and the series may have further members that aren't given here. A pair of members is compared in the methods that have both. The methods disagree on it if two put it in opposite orders, each by more than any stated margin, and it's otherwise too close to tell if one is within that margin. Signs are counted likewise. A percentage is null where the mean size is within the margin. Agreement between methods doesn't show that they're right.", "quantities": [{"quantity": "the reaction energy, in eV", "methods_and_checks": ["Plane-wave PAW DFT on slabs in the DFT code, with no zero-point terms. A learned potential proposed the structures, r²SCAN+rVV10 converged them, and any other method is a single point on those. This sort of step missed our check against measurements. Against a barrier that we estimated from the measured lifetime of SiH₃ on Si(001) and an assumed prefactor, with zero-point terms added and the lowest of our mechanisms, r²SCAN+rVV10 was 0.34 eV too low (36% of its size). On the same structures the error was 0.34 eV (37%) in HSE06-D3(BJ), 0.53 eV (56%) in rev-vdW-DF2, 0.40 eV (43%) in RPBE. RPBE has no dispersion term, so can put a state that dispersion binds, as it does a large adsorbed molecule, far too high. The methods' agreement is therefore also counted without it."], "members": [{"member": "Ge, at the two atoms of one dimer (Ge–GeH₃ and Ge–H)", "r²SCAN+rVV10": -0.41, "HSE06-D3(BJ)": -0.35, "rev-vdW-DF2": -0.25, "RPBE": -0.15}, {"member": "Si, at the two atoms of one dimer (Si–GeH₃ and Si–H)", "note": "Its own record lists a doubt.", "r²SCAN+rVV10": -1.05, "HSE06-D3(BJ)": -0.97, "rev-vdW-DF2": -0.94, "RPBE": -0.86}], "agreement": {"margin": 0.03, "all methods but RPBE": {"on_each_member's_sign": {"agree": 2, "disagree": 0}, "on_each_pair's_order": {"agree": 1, "disagree": 0}}, "all methods": {"on_each_member's_sign": {"agree": 2, "disagree": 0}, "on_each_pair's_order": {"agree": 1, "disagree": 0}}, "HSE06-D3(BJ) against r²SCAN+rVV10": {"on_each_member's_sign": {"agree": 2, "disagree": 0}, "on_each_pair's_order": {"agree": 1, "disagree": 0}, "mean_difference": 0.07, "mean_absolute_difference_as_percent_of_the_mean_size": 9.6, "mean_absolute_difference_in_changes_between_members_as_percent_of_their_mean_size": 3.1}, "rev-vdW-DF2 against r²SCAN+rVV10": {"on_each_member's_sign": {"agree": 2, "disagree": 0}, "on_each_pair's_order": {"agree": 1, "disagree": 0}, "mean_difference": 0.135, "mean_absolute_difference_as_percent_of_the_mean_size": 18.5, "mean_absolute_difference_in_changes_between_members_as_percent_of_their_mean_size": 7.8}, "RPBE against r²SCAN+rVV10": {"on_each_member's_sign": {"agree": 2, "disagree": 0}, "on_each_pair's_order": {"agree": 1, "disagree": 0}, "mean_difference": 0.225, "mean_absolute_difference_as_percent_of_the_mean_size": 30.8, "mean_absolute_difference_in_changes_between_members_as_percent_of_their_mean_size": 10.9}}}]}